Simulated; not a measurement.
{"formula": "ScMg3In4", "space_group": "I4/mmm", "property": "relaxed structure and formation energy", "method": {"name": "r²SCAN", "program": "dft", "known_error": "On alloys and other crystals with few anions or none in our tests, it missed measured formation enthalpies by 0.05 eV per atom and volumes by 1.5% on average. Its competing phases and elements may have used any of our builds. Put on one zero, their energies agreed within 0.13 meV per atom in nine of ten, but about one magnetic run in fifty ended in another state."}, "notes": ["A learned potential took the relaxation's first steps, and DFT finished it. No distortion of lower symmetry was looked for, except any that an order of spins or orbitals brings, so the crystal may be unstable against one.", "The hull is built from a list of measured and predicted phases of these elements, in the same method. Most of those were relaxed by a learned potential and then loosely by DFT, which in a few left the potential's cell as it was.", "In our tests the cohesive energies of 22 transition metals missed by 0.4 eV per atom on average, and a compound carries its elements' errors in proportion.", "The states at the Fermi level are averaged over about 0.1 eV.", "A label such as Mg1 counts that element's sites, in the structure's order.", "The formation energy is relative to hcp Sc (ferromagnetic in r²SCAN, unlike the real metal; the moments lower that metal by about 40 meV per Sc atom), hcp Mg and tetragonal In.", "Our list of phases has no other structure of this formula, so none was compared."], "values": {"formation_energy_eV_per_atom": -0.253, "energy_above_hull_meV_per_atom": 34, "cohesive_energy_eV_per_atom": 2.6, "band_gap_eV": 0.0, "states_at_fermi_level_per_eV_per_atom": 0.42, "unenhanced_sommerfeld_coefficient_mJ_per_K2_per_mol_of_atoms": 1.0, "density_g_per_cm3": 5.38, "volume_Å3_per_atom": 22.27, "magnetic_order": "none", "dimensions_of_bonding": 3, "is_polar": false, "nearest_neighbours_Å": {"Mg–In": 3.1, "Sc–In": 3.13}, "neighbours": {"Sc": "8 In at 3.13 Å and 4 Mg at 3.22 Å [cuboctahedron]", "Mg1": "8 In at 3.13 Å and 4 Sc at 3.22 Å [cuboctahedron]", "Mg2": "8 In (4 at 3.10 and 4 at 3.17 Å) and 4 Mg at 3.22 Å [cuboctahedron]", "In": "6 Mg (2 at 3.10, 2 at 3.13 and 2 at 3.17 Å), 2 Sc at 3.13 Å and 4 In at 3.22 Å [cuboctahedron]"}, "lowest_mixture_of_other_formulas": [{"formula": "MgIn", "space_group": "P4/mmm", "share_of_atoms": 0.5, "formation_energy_eV_per_atom": -0.136, "structure_is_from": "the Materials Project"}, {"formula": "ScMgIn2", "space_group": "P4/mmm", "share_of_atoms": 0.5, "formation_energy_eV_per_atom": -0.439, "structure_is_from": "Alexandria"}], "energy_above_that_mixture_meV_per_atom": 34}, "structure": {"cell": {"a": 4.547, "c": 17.234}, "sites": [["Sc", "2a", 0, 0, 0], ["Mg", "2b", 0, 0, 0.5], ["Mg", "4e", 0, 0, 0.2471], ["In", "8g", 0, 0.5, 0.1245]], "relaxed_in": "r²SCAN", "before_relaxation": {"source": "a calculated one from the Alexandria database", "space_group": "I4/mmm", "cell": {"a": 4.618, "c": 17.094}, "sites": [["Sc", "2a", 0, 0, 0], ["Mg", "2b", 0, 0, 0.5], ["Mg", "4e", 0, 0, 0.2474], ["In", "8g", 0, 0.5, 0.1243]]}}, "notes_on_the_results": {"notes": ["No lower state came from starting with parallel or opposed spins."]}, "run_times": {"relaxation_and_ground_state": ["The learned potential PET-MAD, first guess at the structure, which DFT may not use (8 atoms): 12 s on 4 vCPUs (AMD EPYC).", "r²SCAN single point, 7 runs: from 7 s (8 atoms, 243 k-points, light settings) to 18 s (16 atoms, 100 k-points, spin-polarised, light settings) on 4 vCPUs (AMD EPYC), summing to 74 s.", "r²SCAN single point, 2 runs (16 atoms, 100 k-points, spin-polarised, light settings): 6 to 11 s each on 16 vCPUs (AMD EPYC).", "r²SCAN relaxation (8 atoms, 243 k-points, 5 steps): 14 s on 4 vCPUs (AMD EPYC).", "r²SCAN relaxation (8 atoms, 512 k-points, 5 steps): 7 s on 16 vCPUs (AMD EPYC).", "r²SCAN single point with band energies (8 atoms, 243 k-points, bands at 127 k-points): 14 s on 4 vCPUs (AMD EPYC).", "Together these used 14 vCPU-minutes."]}}